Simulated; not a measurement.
{"property": "capture of carriers at a defect's level", "host": "α-quartz SiO₂", "formula": "SiO2", "space_group": "P3_221", "defect": "C on a site of O next to Hf on a site of Si", "symbol": "C_O–Hf_Si", "level": "(+1/0)", "method": "Every value is calculated by DFT, and not measured, in our plane-wave PAW DFT code. Each is under its method's name: the screened hybrid HSE06; DD-r²SCAN, which is r²SCAN with a share of 1/ε∞ = 0.417 of unscreened exact exchange; the middle-range hybrid HISS; or plain r²SCAN, whose gap is too narrow. The cell has 144 sites, on r²SCAN's lattice, with one mean-value k-point and smooth cutoffs centred on 510 eV (HSE06 and HISS) and 540 eV (DD-r²SCAN and r²SCAN). Each charge's start came from a search of many sites, shapes and spins in r²SCAN and HSE06, on an earlier build. HSE06 relaxed those starts. To find two states that a downhill path joins, one charge's structure is then given the other charge and relaxed. Each method relaxed both states at those spins, and followed each along the line through the minima, with closed shells kept unpolarised. Lower electronic states were searched for at both minima's structures, and not at the other points. The points take a looser SCF tolerance than the default, which moved a test's energy by under 0.2 meV. Where the carrier leaves its orbital on the defect, the difference of the two curves is extended as a straight line. Levels have Kumagai and Oba's correction (Phys. Rev. B 89, 195205), and count from that method's own band edges. The ions beyond the cell are added, as a second vibration that a point charge displaces, to the relaxation energies, Huang–Rhys factors, light, barriers and cross-sections. Cross-sections follow Alkauskas, Yan and Van de Walle (Phys. Rev. B 90, 075202), on each method's anharmonic curves. All take HSE06's electron–phonon coupling with the bands within 26 meV of the edge, uncorrected for the cell's charge, and a point charge's Sommerfeld factor at HSE06's harmonic mean mass. That analysis is by our own code. There is no spin–orbit coupling, dispersion term, vibrational entropy or narrowing of the gap by vibrations.", "lab_check": {"result": "This kind missed most of the marks that were set before it was compared with measurements. Only its levels passed. The figures are HSE06's, mostly for Si, Ge and GaN, and no gate oxide or silicon nitride was checked.", "levels": "Passed in HSE06 and DD-r²SCAN, and missed in the other two. 55 of 57 were found, and missed by 0.13 eV on average (10% of the gap), and by up to 0.67. DD-r²SCAN's missed by 0.13, HISS's by 0.18 and r²SCAN's by 0.28. Differences within a host missed by 0.14 eV, which is 90% of their mean size, though those over 0.2 eV had the right sign in 93% of pairs. The only three in oxides (Ga₂O₃ and ZnO) were all about 0.4 eV too shallow (34 to 71% of their depth). HSE06's gaps of GaN and AlN are 8% too narrow, and the other hybrids' 5 to 16% too wide. Oxides' gaps may be further off.", "relaxation_energies": "Missed. 20 were too large by 0.17 eV on average (53% of the measured mean), as an offset and not a factor, and the other hybrids' were larger still. In GaN about 0.07 eV of that comes from how the measured ones are defined. Changes within a host were good to 28%, and those over 0.1 eV had the right sign in 96% of pairs. Ten phonon energies were 37% too low, largely as they leave out the ions beyond the cell.", "light": "Missed. All 16 energies were too low, by 0.45 eV on average (17%; DD-r²SCAN's missed by 12% and HISS's by 11%) and by up to 1.3 in ZnO, though changes over 0.2 eV within a host all had the right sign. Ten widths in GaN were within 11% on average, but their order was unreliable.", "cross_sections": "Missed badly. 30 of 44 got a value. The 16 that release under three times their relaxation energy were off by a median factor of 10, and by up to 10⁵. The other 14 were off by a median factor of about 6,000, and by up to 10¹⁰ or more, nearly all too low, as were all 7 at attractive centres.", "barriers": "Missed. The cross-sections' own had a value for only 11, which missed by 0.02 eV on average, or as much as their size. Of the 16 classical barriers on the curves, 8 were under 0.1 eV, and the rest were 0.12 to 2.3 eV. So a high barrier or a small cross-section here doesn't show that the real capture is slow."}, "known_error": "A random sample, of 69 levels of 25 defects, was repeated in HSE06 in a cell about twice as large, at one k-point. In gaps over 2 eV the levels moved by 0.3% of the gap on average, the relaxation energies by 1.5% of their mean and the barriers by 5% of theirs. In narrower gaps those were 1.3%, 7% and 27%, the last mostly in a few cases. Cross-sections typically moved under twofold, but at worst by over 10⁵ (in Ge). By the later, fuller set of those repeats, about one in nine distances between the minima, and one in seven Huang–Rhys factors, moved by 10% or more. Searching 26 crossings in all coordinates changed their barriers by about 20% of their mean, and lowered 5 by over 0.1 eV. In a small cell, VASP's HSE06 repeated 172 sums of the two relaxation energies to 0.3% of their mean in the wider gaps, and to 0.5% in the narrower. In one more it ended in another electronic state, and was 55% higher. A barrier that rests on an extended curve is rough. Searching 61 defects again, with three times the random moves, found a lower state at 7 of their 183 stable charges (4%).", "definitions": "Q is the mass-weighted distance along the straight line from the higher charge's minimum (x = 0) to the lower's (x = 1). A charge's relaxation energy is its energy at the other's structure above its own minimum. Its phonon energy is from the cell's curvature along Q about that minimum, and its Huang–Rhys factor counts the phonons in its relaxation. A barrier on the curves is the least classical energy at which the two states meet, with the carrier at its band's edge. Tunnelling or a crossing off the line can make a real activation energy far lower, and a repulsive centre's field adds to it. Marcus's is (released − λ)²/4λ, for the mean relaxation energy λ, where the two are within twofold. A capture is inverted if it releases more than the final charge's relaxation energy. Light's energies are vertical ones, between the level and that band's edge. They're given where they lie in the gap and both charges keep the carrier on the defect, and don't show that it glows. A width is at half height, for a Gaussian. It takes one vibration along the line for all those in the cell, and so is narrower than they would give wherever soft and stiff ones both take part. A cross-section is for direct capture by many phonons alone, into one final structure, and is the coefficient over √(3kT/m), with the density-of-states mass. It leaves out capture through excited or hydrogen-like states, other vibrations, Auger capture and light, so a real one can be far larger. The carrier is taken to be in its band, though many oxides trap holes by themselves. A host's atom between the sites, with an empty site beside it, has sometimes just swung aside by about 1 Å, with its bonds whole. A small v is a vacancy.", "notes_with_values_in_HSE06_unless_they_name_another_method": ["Some of these results are doubtful; see the notes after them."], "band_gap_eV": {"HSE06": 7.82, "DD-r²SCAN": 10.58, "HISS": 8.97, "r²SCAN": 6.61}, "level_above_valence_band_eV": {"HSE06": 6.42, "DD-r²SCAN": 8.09, "HISS": 7.22, "r²SCAN": 5.47}, "distance_between_the_minima_u½Å": {"HSE06": 4.97, "DD-r²SCAN": 5.52, "HISS": 5.42, "r²SCAN": 4.7}, "longest_move_of_an_atom_Å": {"HSE06": 0.51, "DD-r²SCAN": 0.48, "HISS": 0.47, "r²SCAN": 0.47}, "part_of_each_relaxation_energy_from_ions_beyond_the_cell_eV": 0.33, "states": [{"charge": 1, "net_spin_μB": 1, "structure_in_HSE06": "One C lies 0.77 Å from a 2-fold site of O, with 1 O at 1.35 Å, 1 Si at 1.82 Å and 1 Hf at 2.13 Å. One Hf lies between the sites, with 5 O at 1.89 to 2.55 Å and 1 C at 2.13 Å. A 4-fold site of Si is empty, 1.50 Å from the C and 1.59 Å from the Hf. Those two atoms are 2.13 Å apart.", "relaxation_energy_eV": {"HSE06": 1.91, "DD-r²SCAN": 1.43, "HISS": 1.42, "r²SCAN": 1.88}, "phonon_energy_meV": {"HSE06": 25, "DD-r²SCAN": 19, "HISS": 20, "r²SCAN": 26}, "Huang_Rhys_factor": {"HSE06": 64.0, "DD-r²SCAN": 59.0, "HISS": 58.0, "r²SCAN": 62.0}}, {"charge": 0, "net_spin_μB": 2, "structure_in_HSE06": "One C lies 0.87 Å from a 2-fold site of O, with 1 O at 1.39 Å, 1 Si at 1.86 Å and 1 Hf at 2.10 Å. One Hf lies between the sites, with 4 O at 1.92 to 2.43 Å and 1 C at 2.10 Å. A 4-fold site of Si is empty, 1.42 Å from the C and 1.51 Å from the Hf. Those two atoms are 2.10 Å apart.", "relaxation_is_a_rough_one_from_an_extended_curve_in": "r²SCAN", "relaxation_energy_eV": {"HSE06": 1.19, "DD-r²SCAN": 1.29, "HISS": 1.22, "r²SCAN": 1.22}, "phonon_energy_meV": {"HSE06": 20, "DD-r²SCAN": 19, "HISS": 19, "r²SCAN": 21}, "Huang_Rhys_factor": {"HSE06": 47.0, "DD-r²SCAN": 52.0, "HISS": 49.0, "r²SCAN": 46.0}}], "electron_capture": {"reaction": "C_O–Hf_Si(+1) + e⁻ → C_O–Hf_Si(0)", "centre": "attractive", "energy_released_eV": {"HSE06": 1.4, "DD-r²SCAN": 2.49, "HISS": 1.76, "r²SCAN": 1.14}, "barrier_rests_on_an_extended_curve_in": "HSE06 and r²SCAN", "barrier_on_the_curves_eV": {"HSE06": 0.02, "r²SCAN": 0.0}, "Marcus's_barrier_eV": {"HSE06": 0.0, "DD-r²SCAN": 0.23, "HISS": 0.04, "r²SCAN": 0.03}, "emitted_light_eV": {"HSE06": 0.21, "DD-r²SCAN": 1.2, "HISS": 0.54}, "its_width_at_0_K_eV": {"DD-r²SCAN": 0.52}, "absorbed_light_that_frees_the_carrier_eV": {"HSE06": 3.31, "DD-r²SCAN": 3.92, "HISS": 3.18, "r²SCAN": 3.02}, "doubts_on_the_cross_section": "A value over 8.7e-14 cm² passes what s-wave scattering allows at 300 K, so it only shows that the capture is very fast.", "direct_multiphonon_cross_section_at_300_K_cm²": {"HSE06": 2.8e-13, "DD-r²SCAN": 1.2e-16, "HISS": 5.5e-14, "r²SCAN": 3.3e-13}, "its_range_among_the_hybrids_in_decades": 3.4, "in_HSE06": {"coupling_eV_per_u½Å": 0.02, "coupling_taken_at": "C_O–Hf_Si(0)", "Sommerfeld_factor_at_300_K": 25.0, "coefficient_at_300_K_cm³_per_s": 4.6e-06, "cross_section_cm²": {"150 K": 5.4e-13, "450 K": 1.9e-13}, "its_activation_energy_near_300_K_eV": -0.02}}, "hole_capture": {"reaction": "C_O–Hf_Si(0) + h⁺ → C_O–Hf_Si(+1)", "centre": "neutral", "energy_released_eV": {"HSE06": 6.42, "DD-r²SCAN": 8.09, "HISS": 7.22, "r²SCAN": 5.47}, "barrier_rests_on_an_extended_curve_in": "HSE06 and r²SCAN", "barrier_on_the_curves_eV": {"HSE06": "over 2.5", "DD-r²SCAN": "over 2.5", "HISS": "over 2.5"}, "Marcus's_barrier_eV": {"HSE06": "over 2.5", "DD-r²SCAN": "over 2.5", "HISS": "over 2.5", "r²SCAN": 2.48}, "emitted_light_eV": {"HSE06": 4.51, "DD-r²SCAN": 6.66, "HISS": 5.79, "r²SCAN": 3.59}, "its_width_at_0_K_eV": {"HSE06": 0.66, "DD-r²SCAN": 0.56, "HISS": 0.57, "r²SCAN": 0.66}, "absorbed_light_that_frees_the_carrier_eV": {"HSE06": 7.61, "DD-r²SCAN": 9.38, "HISS": 8.43}, "doubts_on_the_cross_section": "In HSE06 the capture releases over three times its relaxation energy, where one vibration gives far too little, and other routes usually take over.", "direct_multiphonon_cross_section_at_300_K_cm²": {"HSE06": "under 1e-24", "DD-r²SCAN": "under 1e-24", "HISS": "under 1e-24", "r²SCAN": "under 1e-24"}, "in_HSE06": {"coupling_eV_per_u½Å": 0.008, "coupling_taken_at": "C_O–Hf_Si(+1)", "Sommerfeld_factor_at_300_K": 1.0}}, "agreement_between_methods": {"the_level_lies": {"in the gap's upper half": "HSE06, DD-r²SCAN, HISS and r²SCAN"}, "the_lower_barrier_on_the_curves_is": {"the electron's": "HSE06, DD-r²SCAN, HISS and r²SCAN"}, "the_electron's_capture_is": {"inverted": "HSE06, DD-r²SCAN and HISS", "not inverted": "r²SCAN"}, "the_hole's_capture_is": {"inverted": "HSE06, DD-r²SCAN, HISS and r²SCAN"}, "range_of_λ_among_the_hybrids_as_percent_of_its_mean": 16}, "atoms_in_HSE06": {"orbital_that_takes_the_carrier": "By Löwdin's projections at x = 0.4 and one k-point, which can make like atoms differ, it has 64% on Hf1 (mostly d), 6% on Si1 (mostly p) and 6% on C1 (mostly s), and 1% on the half of the atoms that is furthest from the defect.", "bonds_and_near_distances_that_change_most_Å_from_+1_to_0": ["O5–Hf1 2.546 → 3.069", "Hf1–Si1 3.04 → 2.88", "O4–Hf1 2.340 → 2.430", "Si2–O5 1.691 → 1.611", "Hf1–O1 2.917 → 2.977", "O2–Hf1 1.926 → 1.967", "C1–O1 1.353 → 1.392"], "columns": "atom | place at x = 0, in Å from the defect's middle | move to x = 1, in Å | moments at x = 0 and 1, in μB | Bader charges likewise", "nearest_atoms": ["C1 | 0.15 -1.08 0.18 | 0.11 0.05 0.07 | 0.51 0.63 | -0.64 -0.76", "Hf1 | -0.72 0.73 -0.52 | 0.03 -0.01 0.11 | 0.11 0.56 | 2.59 2.24", "O1 | 1.12 -0.85 1.10 | 0.27 0.02 -0.06 | 0.14 0.17 | -1.40 -1.41", "Si1 | -0.22 -2.19 -1.21 | -0.09 0.17 -0.01 | 0.09 0.27 | 3.21 3.07", "O2 | 1.02 1.18 -1.23 | 0.04 -0.03 0.02 | 0.03 0.04 | -1.47 -1.51", "O3 | -0.57 1.69 1.10 | -0.13 -0.13 0.21 | 0.01 0.03 | -1.47 -1.50", "O4 | -1.45 2.26 -2.14 | 0.01 0.01 0.00 | 0.00 0.00 | -1.66 -1.68", "O5 | -1.39 -1.22 -2.02 | 0.03 -0.25 -0.45 | 0.01 0.09 | -1.66 -1.71", "Si2 | -2.70 -1.58 -3.02 | -0.07 -0.10 -0.18 | 0.00 0.02 | 3.34 3.34", "O6 | -2.44 -2.69 -4.16 | -0.29 -0.08 -0.25 | 0.00 0.01 | -1.68 -1.68"]}, "curves_in_HSE06": {"columns": "x | Q in u½Å | the cell's energy in eV above its own minimum, of C_O–Hf_Si(+1) | of C_O–Hf_Si(0). Brackets mark a point that the curve leaves out, as one charge's electrons are changing their state there or before it, and a dash one that wasn't obtained.", "points": ["-1.04 | -5.15 | 2.623 | –", "-0.79 | -3.90 | 1.422 | –", "-0.54 | -2.66 | 0.623 | –", "-0.28 | -1.39 | 0.161 | (1.307)", "0.00 | 0.00 | 0.000 | 0.861", "0.20 | 0.99 | 0.073 | 0.565", "0.40 | 1.99 | 0.280 | 0.332", "0.60 | 2.98 | 0.606 | 0.156", "0.80 | 3.98 | 1.039 | 0.042", "1.00 | 4.97 | 1.573 | 0.000", "1.37 | 6.82 | 2.808 | 0.174", "1.68 | 8.34 | 4.016 | 0.621", "2.00 | 9.92 | (5.385) | 1.401", "2.34 | 11.64 | – | 2.583"]}, "host_crystal": {"primitive_cell_Å": ["4.9192 0.0000 0.0000", "-2.4596 4.2602 0.0000", "0.0000 0.0000 5.4160"], "supercell_matrix": [[-2, 1, 0], [-2, -3, 0], [2, 1, 2]], "nearest_image_Å": 13, "means_over_directions_in_r²SCAN": {"optical_permittivity": 2.4, "static_permittivity": 4.5, "mean_longitudinal_optical_phonon_meV": 124}, "masses_of_one_band_and_valley_in_HSE06": {"electron": {"density_of_states": 0.49, "harmonic_mean": 0.49}, "hole": {"density_of_states": 4.2, "harmonic_mean": 3.0}}}, "notes_on_the_results": {"notes_with_values_in_HSE06_unless_they_name_another_method": ["In C_O–Hf_Si(+1), Hf has left its site.", "This C_O–Hf_Si(0) lies 3.31 eV above the lowest that was found at that charge, and so is metastable. The level between the two charges' lowest states is at 3.11 eV from the valence band's edge.", "In C_O–Hf_Si(0), Hf has left its site.", "At the other charge's structure C_O–Hf_Si(0) has a lower electronic state than the one whose values are given: by 2.09 eV in HSE06 (net spin 0 μB) and 2.08 eV in HISS (net spin 0 μB).", "In the search for starts this pair at 0 lay above its separated parts at every Fermi level, so there it isn't bound, and would last only while they can't move.", "A level that involves a strongly relaxed state can depend on the cell. "]}, "run_times": ["HSE06 relaxation and search for lower electronic states in our DFT code, 4 runs (144 atoms): 22 to 55 s each on one H100.", "HSE06 in our DFT code: both charges' relaxations, the points of both curves, and the searches for lower electronic states (144 atoms): 197 s on one H100.", "HSE06 relaxation of the perfect supercell, and band edges in the primitive cell, in our DFT code (144 atoms): 15 s on one H200.", "HSE06 electron–phonon couplings with the band edges in our DFT code (144 atoms): 132 s on one H100.", "DD-r²SCAN in our DFT code: both charges' relaxations, the points of both curves, and the searches for lower electronic states (144 atoms): 315 s on one H100.", "DD-r²SCAN relaxation of the perfect supercell, and band edges in the primitive cell, in our DFT code (144 atoms): 14 s on one H200.", "HISS in our DFT code: both charges' relaxations, the points of both curves, and the searches for lower electronic states (144 atoms): 257 s on one H100.", "HISS relaxation of the perfect supercell, and band edges in the primitive cell, in our DFT code (144 atoms): 24 s on one H200.", "r²SCAN in our DFT code: both charges' relaxations, the points of both curves, and the searches for lower electronic states (144 atoms): 840 s on 32 vCPUs (Intel Xeon 6975P-C).", "r²SCAN relaxation of the perfect supercell, and band edges in the primitive cell, in our DFT code (144 atoms): 10 s on 32 vCPUs (AMD EPYC)."]}